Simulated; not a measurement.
{"property": "hyperfine couplings of a paramagnetic defect, as ESR and ENDOR would see them", "host": "silicon", "formula": "Si", "defect": "Te on a site of Si", "symbol": "Te_Si", "charge": 1, "spin_S": "1/2", "method": "Every coupling is calculated by DFT, and not measured, in the plane-wave PAW program VASP 6.6.1 (a patched build), with the tensors as in Szász, Hornos, Marsman and Gali (Phys. Rev. B 88, 075202). Each is under its method's name: the screened hybrid HSE06; DD-PBE0, an unscreened hybrid with a share of 1/ε∞ = 0.089 of exact exchange (with ε∞ from HSE06 in our DFT code); the meta-GGA r²SCAN; or the GGA PBEsol. With less exact exchange a trapped carrier tends to spread further. The cell has 216 sites, on r²SCAN's lattice from our DFT code, with the Γ point alone, a cutoff of 280 eV and the PAW files Si_GW and Te_GW. The starting structure and the spin came from an earlier search over sites, shapes and spins, in r²SCAN and HSE06 in our DFT code. HSE06 relaxed it at that spin, aiming at forces under 0.05 eV/Å. Each method was then made self-consistent at that one structure and spin, from HSE06's orbitals. To show the one k-point's error, which is probably smaller in the hybrids, PBEsol was also run on a 2×2×2 Monkhorst–Pack mesh. It leaves out the frozen core's polarisation at Si and Te. The calculation is scalar-relativistic, with no spin–orbit coupling, and so has no g shift and no orbital term. It has no vibrations either. Nuclear spins, moments and abundances are from EasySpin's table, after Stone (IAEA INDC(NDS)-0658 and 0650).", "lab_check": "For nuclei other than transition-metal guests' own, the method passed its check against 73 measured couplings of 45 centres: HSE06's median error in a coupling's size was 7%, with 65 within 30%. DD-PBE0's was 7%, r²SCAN's 10% and PBEsol's 19%. HSE06's median error in 16 measured quadrupole couplings' sizes was 8%, and 58 of 71 centres had the point group of their source's model. Signs weren't checked, and many of the measured values were read from abstracts or from others' tables. Another 8 measured centres have no finished calculation. This centre was among the measured ones, and HSE06's error in size was +4% for the coupling of Te that it puts at 3645 MHz.", "known_error": "In tests in HSE06 on a few centres, the largest coupling of the atom with the most spin changed by up to 7% in a cell twice as large (5 centres, in SiC, AlN, Si₃N₄ and HfO₂), by up to 3% with a higher cutoff and finer grids (9 centres), and by under 1% when relaxed further (10). In the first two of those tests, weaker couplings changed by up to 11% and 6%. All of those were at the Γ point. For five more centres in smaller cells of InGaZnO₄, In₂O₃ and ZnO, three of them at a mean-value point, the higher cutoff and finer grids changed none by over 4%. In narrower gaps the spin reaches further, and the errors are larger: for Se⁺ in Si, in PBEsol, 512 sites on a mesh changed the nearest Si's coupling by about 20%, and a weaker one by over a factor of two. Each PAW file was tested on a few small radicals or free ions, against all-electron X2C in PySCF in the same functional, with the coupling's operator by our own code. Each isotope below has VASP's error in a for the worst test with s-like spin, and for the worst with pure p or d spin, whose a comes from polarisation alone, where there was such a test. Those errors are percentages of the all-electron HSE06 value, and a positive one lies on the side away from zero. With p or d spin, much of r²SCAN's and PBEsol's difference from HSE06 in a is this error in the core's treatment, so b and the atoms' spins compare the functionals more fairly. The field gradients weren't tested in that way. Quadrupole couplings of B, Zn, Ga, Ge and In may be somewhat off. Searching 61 defects again, with three times the random moves, found a lower state at 7 of their 183 stable charges (4%).", "definitions": "Couplings are for H = S·A·I, with the state's whole spin S, and include the sign of the isotope's magnetic moment. The isotropic part a is the contact term. The axial part b is half of the dipolar principal value of largest size, so an axial tensor has a + 2b along its axis and a − b across it. At g = 2, 28.0 MHz splits a line by 1 mT. Vzz is the electric field gradient's principal value of largest size, and η is |Vxx − Vyy|/|Vzz|. In the methods other than HSE06, b and Vzz are from the principal values whose axes lie nearest to HSE06's. An atom's spin is the net spin, in electrons, of all the space that is nearer to it than to any other atom, so a vacancy's is shared among its neighbours. The parts by angular momentum are those within its PAW sphere, which misses much of a diffuse orbital and can take in some of a neighbour's. Places are in Å from the defect's middle. They and the axes are in the Cartesian frame of the primitive cell below. A small v is a vacancy.", "notes": ["In HSE06 17% of the net spin lies on the half of the cell's atoms that are furthest from the defect and from its main spins, so its couplings probably depend on the cell's size.", "In PBEsol the largest coupling of the atom with the most spin differs between the one k-point and the mesh by 21% of the larger, so the other methods' values may be rough too."], "structure_in_HSE06": {"in_words": "One Te lies on a 4-fold site of Si, with 4 Si at 2.64 to 2.65 Å.", "atoms_as_element_x_y_z_spin": ["Te 0.00 0.00 0.00 0.02", "Si -1.52 -1.52 1.52 0.09", "Si 1.52 -1.55 -1.52 0.09", "Si -1.55 1.52 -1.52 0.09", "Si 1.52 1.52 1.55 0.09"]}, "spin_on_all_atoms_by_element": {"HSE06": {"Si": 0.98, "Te": 0.01}, "DD-PBE0": {"Si": 0.98, "Te": 0.02}, "r²SCAN": {"Si": 0.99, "Te": 0.01}, "PBEsol": {"Si": 0.97, "Te": 0.03}, "PBEsol on the mesh": {"Si": 0.97, "Te": 0.03}}, "isotopes": {"¹²⁵Te": {"I": "1/2", "γ/2π_MHz/T": -13.545, "natural_abundance_percent": 7.07, "tests_on_radicals": {"with s-like spin": {"all_electron_a_in_HSE06_MHz": -3150, "VASP's_error_percent": {"HSE06": -4, "r²SCAN": -17, "PBEsol": 0}}, "with pure p spin": {"all_electron_a_in_HSE06_MHz": 307, "VASP's_error_percent": {"HSE06": 92, "r²SCAN": 212, "PBEsol": 50}}, "VASP's_error_in_b_in_HSE06_percent": 3}}, "²⁹Si": {"I": "1/2", "γ/2π_MHz/T": -8.465, "natural_abundance_percent": 4.6832, "tests_on_radicals": {"with s-like spin": {"all_electron_a_in_HSE06_MHz": -416, "VASP's_error_percent": {"HSE06": 1, "r²SCAN": -5, "PBEsol": 2}}, "with pure p spin": {"all_electron_a_in_HSE06_MHz": -145, "VASP's_error_percent": {"HSE06": 3, "r²SCAN": -15, "PBEsol": 8}}, "VASP's_error_in_b_in_HSE06_percent": -1}}}, "about_the_shells": "No symmetry was imposed on the runs. The approximate point group has those of the crystal's operations that keep the nearby atoms within 0.07 Å (0.2 Å in a flexible network, if its bonds match), and the main spins and their couplings within 15%, in HSE06 or on a mesh if one was run. Spins and tensors are averaged over it, since the supercell and its k-point often have less symmetry than the defect. Where they split like nuclei by more than that, the group found is too low. A shell is the nuclei of one element that lie about as far from the defect's middle and whose principal values match within about 5% of the largest, by symmetry or by chance. Its values are their mean, and its place, neighbours and axis are those of one of them. Only the defect's own atoms, those with the most spin and the most strongly coupled are given, and none that lies nearly as close to the defect's image in the next cell. The values are for one frozen structure, whose spin can be gathered on fewer atoms than ESR finds. A real centre that hops or tunnels between like distortions shows their average, and one on another of the host's sites may differ.", "approximate_point_group": "Td", "shells": [{"nucleus": "¹²⁵Te", "count": 1, "role": "the defect's own", "place_Å": "0.00 0.00 0.00", "from_the_nearest_atom_with_the_most_spin_Å": 2.64, "neighbours": "4 Si at 2.64 to 2.65 Å", "spin_on_each_atom": {"HSE06": 0.015, "DD-PBE0": 0.02, "r²SCAN": 0.009, "PBEsol": 0.025, "PBEsol on the mesh": 0.028}, "spin_in_its_sphere_in_HSE06": {"s": 0.046, "p": -0.025, "d": 0.001}, "isotropic_a_MHz": {"HSE06": -3645, "DD-PBE0": -3373, "r²SCAN": -3434, "PBEsol": -2868, "PBEsol on the mesh": -2731}, "axial_b_MHz": {"HSE06": 0.0, "DD-PBE0": 0.0, "r²SCAN": 0.0, "PBEsol": 0.0, "PBEsol on the mesh": 0.0}, "principal_values_in_HSE06_MHz": [-3645, -3645, -3645]}, {"nucleus": "²⁹Si", "count": 4, "role": "the one with the most spin in HSE06", "place_Å": "1.52 -1.55 -1.52", "neighbours": "3 Si at 2.34 Å and 1 Te at 2.65 Å", "spin_on_each_atom": {"HSE06": 0.087, "DD-PBE0": 0.083, "r²SCAN": 0.09, "PBEsol": 0.072, "PBEsol on the mesh": 0.071}, "spin_in_its_sphere_in_HSE06": {"s": 0.002, "p": 0.029}, "isotropic_a_MHz": {"HSE06": -10.1, "DD-PBE0": -8.24, "r²SCAN": -17.5, "PBEsol": -7.47, "PBEsol on the mesh": -13.6}, "axial_b_MHz": {"HSE06": -9.43, "DD-PBE0": -9.12, "r²SCAN": -10.1, "PBEsol": -7.78, "PBEsol on the mesh": -7.71}, "principal_values_in_HSE06_MHz": [-29.0, -0.71, -0.71], "axis_of_b_in_HSE06": "0.58 -0.58 -0.58"}, {"nucleus": "²⁹Si", "count": 12, "place_Å": "-0.01 5.44 -5.45", "from_the_nearest_atom_with_the_most_spin_Å": 5.76, "neighbours": "4 Si at 2.35 to 2.36 Å", "spin_on_each_atom": {"HSE06": 0.005, "DD-PBE0": 0.005, "r²SCAN": 0.005, "PBEsol": 0.005, "PBEsol on the mesh": 0.006}, "spin_in_its_sphere_in_HSE06": {"s": 0.002, "p": 0.001}, "isotropic_a_MHz": {"HSE06": -16.4, "DD-PBE0": -16.2, "r²SCAN": -16.1, "PBEsol": -17.1, "PBEsol on the mesh": -13.3}, "axial_b_MHz": {"HSE06": -0.27, "DD-PBE0": -0.27, "r²SCAN": -0.29, "PBEsol": -0.24, "PBEsol on the mesh": -0.31}, "principal_values_in_HSE06_MHz": [-17.0, -16.2, -16.1], "axis_of_b_in_HSE06": "0.62 0.56 -0.56"}, {"nucleus": "²⁹Si", "count": 6, "place_Å": "-0.01 5.45 0.01", "from_the_nearest_atom_with_the_most_spin_Å": 4.49, "neighbours": "4 Si at 2.36 Å", "spin_on_each_atom": {"HSE06": 0.001, "DD-PBE0": 0.002, "r²SCAN": 0.001, "PBEsol": 0.002, "PBEsol on the mesh": 0.003}, "spin_in_its_sphere_in_HSE06": {"s": 0.002}, "isotropic_a_MHz": {"HSE06": -13.9, "DD-PBE0": -14.2, "r²SCAN": -14.0, "PBEsol": -16.4, "PBEsol on the mesh": -12.2}, "axial_b_MHz": {"HSE06": 0.1, "DD-PBE0": 0.09, "r²SCAN": 0.12, "PBEsol": 0.07, "PBEsol on the mesh": 0.06}, "principal_values_in_HSE06_MHz": [-14.1, -14.0, -13.7], "axis_of_b_in_HSE06": "0.71 0.00 -0.71"}, {"nucleus": "²⁹Si", "count": 12, "place_Å": "1.36 4.09 4.12", "from_the_nearest_atom_with_the_most_spin_Å": 3.64, "neighbours": "4 Si at 2.35 to 2.36 Å", "spin_on_each_atom": {"HSE06": 0.008, "DD-PBE0": 0.008, "r²SCAN": 0.007, "PBEsol": 0.008, "PBEsol on the mesh": 0.007}, "spin_in_its_sphere_in_HSE06": {"s": 0.001, "d": 0.001}, "isotropic_a_MHz": {"HSE06": -5.8, "DD-PBE0": -5.56, "r²SCAN": -5.83, "PBEsol": -4.95, "PBEsol on the mesh": -4.85}, "axial_b_MHz": {"HSE06": -0.29, "DD-PBE0": -0.27, "r²SCAN": -0.3, "PBEsol": -0.23, "PBEsol on the mesh": -0.17}, "principal_values_in_HSE06_MHz": [-6.38, -5.79, -5.22]}, {"nucleus": "²⁹Si", "count": 12, "caution": "Some of these results are doubtful; see the notes after them.", "place_Å": "-2.73 5.44 -2.71", "from_the_nearest_atom_with_the_most_spin_Å": 4.26, "neighbours": "4 Si at 2.36 Å", "spin_on_each_atom": {"HSE06": 0.002, "DD-PBE0": 0.002, "r²SCAN": 0.002, "PBEsol": 0.002, "PBEsol on the mesh": 0.002}, "spin_in_its_sphere_in_HSE06": {"s": 0.001}, "isotropic_a_MHz": {"HSE06": -5.38, "DD-PBE0": -5.48, "r²SCAN": -5.29, "PBEsol": -5.76, "PBEsol on the mesh": -3.07}, "axial_b_MHz": {"HSE06": -0.07, "DD-PBE0": -0.07, "r²SCAN": -0.08, "PBEsol": -0.05, "PBEsol on the mesh": -0.04}, "principal_values_in_HSE06_MHz": [-5.52, -5.38, -5.24], "notes_on_the_results": {"caution": ["Between the one k-point and the mesh, PBEsol differs by over a third in this shell's largest hyperfine coupling, so every method is rough there."]}}, {"nucleus": "²⁹Si", "count": 12, "caution": "Some of these results are doubtful; see the notes after them.", "place_Å": "-2.74 5.44 2.74", "from_the_nearest_atom_with_the_most_spin_Å": 5.91, "neighbours": "4 Si at 2.36 Å", "spin_on_each_atom": {"HSE06": 0.003, "DD-PBE0": 0.003, "r²SCAN": 0.003, "PBEsol": 0.003, "PBEsol on the mesh": 0.003}, "isotropic_a_MHz": {"HSE06": -4.74, "DD-PBE0": -4.75, "r²SCAN": -4.69, "PBEsol": -5.07, "PBEsol on the mesh": -2.48}, "axial_b_MHz": {"HSE06": -0.16, "DD-PBE0": -0.15, "r²SCAN": -0.2, "PBEsol": -0.13, "PBEsol on the mesh": -0.08}, "principal_values_in_HSE06_MHz": [-5.06, -4.69, -4.47], "axis_of_b_in_HSE06": "0.68 0.27 -0.68", "notes_on_the_results": {"caution": ["Between the one k-point and the mesh, PBEsol differs by over a third in this shell's largest hyperfine coupling, so every method is rough there."]}}, {"nucleus": "²⁹Si", "count": 12, "place_Å": "-4.11 -1.37 -1.35", "from_the_nearest_atom_with_the_most_spin_Å": 3.87, "neighbours": "4 Si at 2.35 to 2.36 Å", "spin_on_each_atom": {"HSE06": 0.008, "DD-PBE0": 0.008, "r²SCAN": 0.009, "PBEsol": 0.008, "PBEsol on the mesh": 0.008}, "spin_in_its_sphere_in_HSE06": {"p": 0.001}, "isotropic_a_MHz": {"HSE06": -2.17, "DD-PBE0": -1.91, "r²SCAN": -2.53, "PBEsol": -1.4, "PBEsol on the mesh": -3.3}, "axial_b_MHz": {"HSE06": -0.58, "DD-PBE0": -0.56, "r²SCAN": -0.68, "PBEsol": -0.52, "PBEsol on the mesh": -0.48}, "principal_values_in_HSE06_MHz": [-3.32, -1.66, -1.53], "axis_of_b_in_HSE06": "0.69 -0.51 -0.51"}], "agreement_between_methods": {"about": "Each is against HSE06. The overlap is 1 − Σ|s − s′|/Σ(|s| + |s′|) over all atoms, and is 1 where their spins are the same. The counts and the mean are over the shells above that have a principal value of 5 MHz or more in HSE06, and the mean is of the changes' sizes, in the principal value whose axis lies nearest to that of HSE06's largest.", "DD-PBE0": {"overlap_of_the_atoms'_spins": 0.98, "shells_with_the_same_sign_of_a": "7 of 7", "same_strongest_shell": true, "mean_change_in_the_largest_principal_value_percent": 4}, "r²SCAN": {"overlap_of_the_atoms'_spins": 0.97, "shells_with_the_same_sign_of_a": "7 of 7", "same_strongest_shell": true, "mean_change_in_the_largest_principal_value_percent": 6}, "PBEsol": {"overlap_of_the_atoms'_spins": 0.94, "shells_with_the_same_sign_of_a": "7 of 7", "same_strongest_shell": true, "mean_change_in_the_largest_principal_value_percent": 13}}, "host_crystal": {"space_group": "Fd-3m", "primitive_cell_Å": ["0.0000 2.7221 -2.7221", "-2.7221 -2.7221 0.0000", "0.0000 2.7221 2.7221"], "supercell_matrix": [[-3, -6, -3], [-3, 0, 3], [-3, 0, -3]], "nearest_image_Å": 16.3}, "run_times": ["a rough start in PBEsol or PBEsol+U, an HSE06 relaxation, and the couplings in HSE06 and then in the three other methods, and in PBEsol on a mesh, in VASP (216 atoms): 5,807 s on 32 vCPUs (AMD EPYC)."]}